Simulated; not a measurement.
{"formula": "Pt2Si", "space_group": "P-62m", "property": "electric field gradients and quadrupole couplings", "method": {"name": "r²SCAN", "program": "dft", "known_error": "In our tests on 74 crystals, 83 quadrupole couplings of various elements lay typically 10% from the measured ones, and within 25% four times in five, though small ones can be far off."}, "notes": ["The gradients are for atoms at rest. Vzz is the tensor's principal value of largest size. A site's number counts its element's sites in the structure's order.", "Spin–orbit coupling is left out, which can move the gradients at and beside Pt. In our tests it moved some heavy elements' by next to nothing, and Bi's in Bi₂Se₃ by over half.", "The remaining notes are on the crystal's structure and ground state.", "A real form can lie above another if it is made at high pressure or temperature. DFT can also misrank two forms, as r²SCAN puts rutile above anatase, and hcp Co above bcc."], "caution": "Some of these results are doubtful; see the notes after them.", "values": {"sites": {"Pt1": {"Vzz_1e21_V_per_m2": null}, "Pt2": {"Vzz_1e21_V_per_m2": null}, "Si1": {"Vzz_1e21_V_per_m2": 0.67, "asymmetry": 0.0, "Vzz_axis": "along c"}, "Si2": {"Vzz_1e21_V_per_m2": 3.63, "asymmetry": 0.0, "Vzz_axis": "along c"}}}, "structure": {"cell": {"a": 6.474, "c": 3.612}, "sites": [["Pt", "3f", 0.3813, 0, 0], ["Pt", "3g", 0.7238, 0, 0.5], ["Si", "1a", 0, 0, 0], ["Si", "2d", "1/3", "2/3", 0.5]], "relaxed_in": "r²SCAN", "starting_structure": "a calculated one from the Materials Project"}, "ground_state": {"method": "r²SCAN", "program": "dft", "energy_above_hull_meV_per_atom": 122, "magnetic_order": "none"}, "notes_on_the_results": {"notes": ["In 10²¹ V/m², Vzz comes out as +3.41 (asymmetry 0.70) at Pt1 and −2.49 (asymmetry 0.86) at Pt2. That isn't given as a value, since it's what is left of large parts that cancel, on which our codes have disagreed.", "By Löwdin's projections, Si1's p orbital along the axis of Vzz holds 0.98 electrons, and the two across it 1.01 each on average; Si2's p orbital along the axis of Vzz holds 0.91 electrons, and the two across it 0.99 each on average. These counts move charge from anions to cations, so they compare only between sites with like neighbours, and to about 0.03 electron. So small an imbalance says little about the gradient.", "Where the asymmetry is near 1, Vzz's sign and axis say little.", "The remaining notes are on the crystal's structure and ground state.", "The crystal lies 122 meV per atom above another structure of this formula, a measured one (COD 1539010) in space group I4/mmm."]}, "run_times": {"this_property": ["r²SCAN single point with electric field gradients (9 atoms, 3,887 k-points): 13 s on 16 vCPUs (AMD EPYC).", "r²SCAN single point with electric field gradients (9 atoms, 1,800 k-points): 44 s on 4 vCPUs (Intel Xeon).", "r²SCAN single point (9 atoms, 896 k-points): 42 s on 4 vCPUs (Intel Xeon).", "Together these used 9.2 vCPU-minutes."]}}